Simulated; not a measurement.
{"formula": "MnTi2O5", "space_group": "Cmcm", "property": "infrared spectrum", "method": {"name": "r²SCAN+U (U = 1.7 eV on Mn and 1.4 eV on Ti), from the harmonic vibrations at Γ and the Born charges, with those charges from Berry phases, and with the electronic permittivity in HSE06", "program": "dft", "known_error": "In our tests of r²SCAN on 200 measured infrared and Raman lines of 41 crystals, half of the frequencies were within 1.6% and nine in ten within 7%, soft ones worst, but no intensity was compared with a measurement; none of those tests was on a magnet."}, "notes": ["In our tests HSE06's electronic permittivity was 5% below the measured one in MnO, and 7 to 25% below PBEsol+U's in four oxides.", "By symmetry, the optical modes are 8Ag + 5B1g + 3B2g + 8B3g, seen in Raman spectra alone; 7B1u + 7B2u + 4B3u, seen in infrared spectra alone; and 3Au, seen in neither.", "Only a few kinds of bond are examined in naming a mode's motion, so it may also stretch others.", "The magnetic order has less symmetry than the atoms, and the modes are averaged over its domains, so any splitting that it causes is left out.", "The lines are at their harmonic, transverse frequencies. Stability away from Γ wasn't calculated. Intensities are areas, averaged over directions and for a mole of the formula as it's written. A relative one has the largest as 100, and is null where symmetry forbids the line. Brackets give the direction of the field that is absorbed. Only the main shares of the kinetic energy are given.", "The remaining notes are on the crystal's structure and ground state.", "In our tests on oxides of divalent Mn or Ni, the gap in r²SCAN with a U was mostly too narrow, by up to 1.8 eV.", "r²SCAN+U can choose the wrong magnetic order, or give one to a crystal that really has none."], "structure": {"cell": {"a": 3.725, "b": 9.916, "c": 10.263}, "sites": [["Mn", "4c", 0, 0.1916, 0.25], ["Ti", "8f", 0, 0.1319, 0.5664], ["O", "4c", 0, 0.7959, 0.25], ["O", "8f", 0, 0.0456, 0.1094], ["O", "8f", 0, 0.3139, 0.0575]], "relaxed_in": "r²SCAN+U (U = 1.7 eV on Mn and 1.4 eV on Ti)", "starting_structure": "a calculated one from the Open Quantum Materials Database"}, "values": {"infrared_active_lines": 18, "strongest_line_cm-1": 377, "its_intensity_km_per_mol": 3170, "total_intensity_km_per_mol": 11291, "highest_polar_longitudinal_frequency_cm-1": 844, "lines": [{"frequency_cm-1": 107, "symmetry": "Au", "relative_intensity": null, "raman_active": false, "kinetic_energy": "Ti 64%, O 36%"}, {"frequency_cm-1": 118, "symmetry": "B1u (∥ c)", "relative_intensity": 0, "raman_active": false, "kinetic_energy": "Ti 56%, O 40%"}, {"frequency_cm-1": 123, "symmetry": "B1g", "relative_intensity": null, "raman_active": true, "kinetic_energy": "Mn 77%"}, {"frequency_cm-1": 147, "symmetry": "B2g", "relative_intensity": null, "raman_active": true, "kinetic_energy": "O 82%, Ti 18%"}, {"frequency_cm-1": 157, "symmetry": "Ag", "relative_intensity": null, "raman_active": true, "kinetic_energy": "Mn 73%"}, {"frequency_cm-1": 160, "symmetry": "B1g", "relative_intensity": null, "raman_active": true, "kinetic_energy": "O 82%, Ti 15%"}, {"frequency_cm-1": 162, "symmetry": "B3u (∥ a)", "relative_intensity": 0, "raman_active": false, "kinetic_energy": "Mn 68%, Ti 19%"}, {"frequency_cm-1": 186, "symmetry": "B3g", "relative_intensity": null, "raman_active": true, "kinetic_energy": "Ti 73%, Mn 22%"}, {"frequency_cm-1": 203, "symmetry": "B2g", "relative_intensity": null, "raman_active": true, "kinetic_energy": "Ti 80%, O 20%"}, {"frequency_cm-1": 212, "symmetry": "B1g", "relative_intensity": null, "raman_active": true, "kinetic_energy": "Ti 68%, O 20%"}, {"frequency_cm-1": 214, "symmetry": "B3g", "relative_intensity": null, "raman_active": true, "kinetic_energy": "Mn 62%, O 28%"}, {"frequency_cm-1": 215, "symmetry": "B2u (∥ b)", "relative_intensity": 0, "raman_active": false, "kinetic_energy": "Ti 51%, O 45%"}, {"frequency_cm-1": 217, "symmetry": "B1u (∥ c)", "relative_intensity": 51, "raman_active": false, "kinetic_energy": "O 62%, Mn 30%"}, {"frequency_cm-1": 245, "symmetry": "B2u (∥ b)", "relative_intensity": 16, "raman_active": false, "kinetic_energy": "Mn 57%, O 38%"}, {"frequency_cm-1": 261, "symmetry": "Ag", "relative_intensity": null, "raman_active": true, "kinetic_energy": "Ti 85%, O 15%"}, {"frequency_cm-1": 263, "symmetry": "B1u (∥ c)", "relative_intensity": 18, "raman_active": false, "kinetic_energy": "O 50%, Ti 36%", "motion": "stretches Ti–O"}, {"frequency_cm-1": 276, "symmetry": "B3g", "relative_intensity": null, "raman_active": true, "kinetic_energy": "O 67%, Ti 31%"}, {"frequency_cm-1": 279, "symmetry": "Au", "relative_intensity": null, "raman_active": false, "kinetic_energy": "O 75%, Ti 25%"}, {"frequency_cm-1": 285, "symmetry": "B3u (∥ a)", "relative_intensity": 16, "raman_active": false, "kinetic_energy": "O 76%, Ti 24%"}, {"frequency_cm-1": 291, "symmetry": "Ag", "relative_intensity": null, "raman_active": true, "kinetic_energy": "O 84%"}, {"frequency_cm-1": 315, "symmetry": "B1u (∥ c)", "relative_intensity": 1, "raman_active": false, "kinetic_energy": "O 41%, Ti 31%, Mn 28%"}, {"frequency_cm-1": 315, "symmetry": "B2u (∥ b)", "relative_intensity": 35, "raman_active": false, "kinetic_energy": "O 53%, Ti 39%"}, {"frequency_cm-1": 326, "symmetry": "B2u (∥ b)", "relative_intensity": 1, "raman_active": false, "kinetic_energy": "O 94%"}, {"frequency_cm-1": 338, "symmetry": "Ag", "relative_intensity": null, "raman_active": true, "kinetic_energy": "O 82%"}, {"frequency_cm-1": 363, "symmetry": "B3g", "relative_intensity": null, "raman_active": true, "kinetic_energy": "O 62%, Ti 28%"}, {"frequency_cm-1": 377, "symmetry": "B3u (∥ a)", "relative_intensity": 100, "raman_active": false, "kinetic_energy": "O 82%", "motion": "stretches Ti–O"}, {"frequency_cm-1": 398, "symmetry": "Ag", "relative_intensity": null, "raman_active": true, "kinetic_energy": "O 66%, Ti 31%"}, {"frequency_cm-1": 420, "symmetry": "B1g", "relative_intensity": null, "raman_active": true, "kinetic_energy": "O 92%"}, {"frequency_cm-1": 421, "symmetry": "B2u (∥ b)", "relative_intensity": 24, "raman_active": false, "kinetic_energy": "O 77%, Ti 23%"}, {"frequency_cm-1": 438, "symmetry": "B1u (∥ c)", "relative_intensity": 23, "raman_active": false, "kinetic_energy": "O 90%", "motion": "stretches Ti–O"}, {"frequency_cm-1": 450, "symmetry": "Au", "relative_intensity": null, "raman_active": false, "kinetic_energy": "O 89%", "motion": "stretches Ti–O"}, {"frequency_cm-1": 454, "symmetry": "B3g", "relative_intensity": null, "raman_active": true, "kinetic_energy": "O 99%", "motion": "stretches Ti–O"}, {"frequency_cm-1": 482, "symmetry": "Ag", "relative_intensity": null, "raman_active": true, "kinetic_energy": "O 99%", "motion": "stretches Ti–O"}, {"frequency_cm-1": 490, "symmetry": "B3g", "relative_intensity": null, "raman_active": true, "kinetic_energy": "O 61%, Ti 39%"}, {"frequency_cm-1": 503, "symmetry": "B3u (∥ a)", "relative_intensity": 30, "raman_active": false, "kinetic_energy": "O 95%", "motion": "stretches Ti–O"}, {"frequency_cm-1": 509, "symmetry": "Ag", "relative_intensity": null, "raman_active": true, "kinetic_energy": "Ti 50%, O 48%"}, {"frequency_cm-1": 548, "symmetry": "B1u (∥ c)", "relative_intensity": 1, "raman_active": false, "kinetic_energy": "O 92%", "motion": "stretches Ti–O"}, {"frequency_cm-1": 588, "symmetry": "B3g", "relative_intensity": null, "raman_active": true, "kinetic_energy": "O 87%", "motion": "stretches Ti–O"}, {"frequency_cm-1": 602, "symmetry": "B2g", "relative_intensity": null, "raman_active": true, "kinetic_energy": "O 98%", "motion": "stretches Ti–O"}, {"frequency_cm-1": 613, "symmetry": "B1g", "relative_intensity": null, "raman_active": true, "kinetic_energy": "O 98%", "motion": "stretches Ti–O"}, {"frequency_cm-1": 631, "symmetry": "B2u (∥ b)", "relative_intensity": 4, "raman_active": false, "kinetic_energy": "O 74%, Ti 26%", "motion": "stretches Ti–O"}, {"frequency_cm-1": 706, "symmetry": "B1u (∥ c)", "relative_intensity": 4, "raman_active": false, "kinetic_energy": "O 90%", "motion": "stretches Ti–O"}, {"frequency_cm-1": 721, "symmetry": "B2u (∥ b)", "relative_intensity": 31, "raman_active": false, "kinetic_energy": "O 86%", "motion": "stretches Ti–O"}, {"frequency_cm-1": 750, "symmetry": "B3g", "relative_intensity": null, "raman_active": true, "kinetic_energy": "O 91%", "motion": "stretches Ti–O"}, {"frequency_cm-1": 758, "symmetry": "Ag", "relative_intensity": null, "raman_active": true, "kinetic_energy": "O 91%", "motion": "stretches Ti–O"}]}, "ground_state": {"method": "r²SCAN+U", "program": "dft", "energy_above_hull_meV_per_atom": 16, "magnetic_order": "antiferromagnetic"}, "notes_on_the_results": {"notes": ["The Born charges, as means over directions and each element's atoms, are 2.44 for Mn, 5.26 for Ti and −2.59 for O. A line's dipole needn't follow from the mean Born charges, since their principal values run from −4.83 to −0.92 for O."]}, "run_times": {"this_property": ["r²SCAN+U finite-difference Γ-point phonons with their ground state (32 atoms, 40 k-points, spin-polarised): 12 min on 16 vCPUs (Intel Xeon).", "r²SCAN+U single point with Berry-phase polarisation, 27 runs (32 atoms, 72 k-points, spin-polarised): 32 s to 2.8 min each on 16 vCPUs, summing to 39 min.", "HSE06 single point (32 atoms, 12 k-points, spin-polarised): 84 s on 16 vCPUs (Intel Xeon).", "HSE06 DFPT permittivity and Born charges with their ground state (32 atoms, 12 k-points, further k-points of its own for the field's response, spin-polarised): 5.3 min on 32 vCPUs (Intel Xeon).", "Together these used 17 vCPU-hours."]}}